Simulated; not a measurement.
{"formula": "Hg2ZnO3", "space_group": "Cmc2_1", "property": "quasiparticle band gap", "method": {"name": "G₀W₀ from HSE06, without phonons or spin–orbit coupling", "program": "dft", "known_error": "In our tests on six crystals whose gaps in r²SCAN are too narrow to start from, G₀W₀ from HSE06 without spin–orbit coupling was 0.1 to 0.5 eV wider than the measured gap."}, "caution": "The crystal's structure or ground state is in some doubt; see the notes after the results.", "structure": {"cell": {"a": 10.633, "b": 6.261, "c": 5.542}, "sites": [["Hg", "8b", 0.161, 0.1674, 0], ["Zn", "4a", 0, 0.3431, 0.484], ["O", "4a", 0, 0.3736, 0.1298], ["O", "8b", 0.1503, 0.1827, 0.5757]], "relaxed_in": "r²SCAN", "starting_structure": "a calculated one from the Alexandria database"}, "values": {"band_gap_eV": null}, "ground_state": {"method": "r²SCAN", "program": "dft", "energy_above_hull_meV_per_atom": 115, "band_gap_eV": 0.0, "band_gap_with_spin_orbit_eV": 0.0, "magnetic_order": "none"}, "notes_on_the_results": {"notes": ["G₀W₀ gives no result, since HSE06 leaves this crystal with no gap, or one under 0.1 eV, and so would screen it as a metal. It counts as no value, but on 36 k-points and with nothing extrapolated, the gap was 0.08 eV at the start and −0.27 in G₀W₀.", "The remaining notes are on the crystal's structure and ground state.", "The ground state's bands, in r²SCAN, touch or overlap only slightly, and that functional can close a real gap."]}, "run_times": {"this_property": ["G₀W₀@HSE06 quasiparticle energies with their ground state (12 atoms, 36 k-points, 489 bands, 100 eV screening cutoff): 43 s on 16 vCPUs (AMD EPYC)."]}}